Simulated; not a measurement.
{"formula": "Ti3Mo2Pd", "space_group": "P4/mmm", "property": "orbital make-up of the electronic states", "method": {"name": "r²SCAN, with Löwdin's projections of the states", "program": "our DFT code", "known_error": "In our tests on 61 crystals, our DFT code and VASP agreed within 0.05 eV on a centre and 1 point on a share nine times in ten, but another choice of orbitals often changes a share by 10 to 60% of itself, and typically moves a centre by 0.1 eV, or by 0.3 for an early metal's d and 0.7 for a metal's p."}, "notes": ["Our DFT code projects the states on free atoms' orbitals, made orthogonal by Löwdin's method, and our own script averages over energy, so counts and shares are approximate.", "A shell's centre is the mean energy of the middle 80% of its filled states, over all its element's atoms, and its marks are the means around their 10% and 90% points. Its count includes its share of the bonds, so a formally empty shell has one too.", "Energies are from the Fermi level, and states are counted down to −12 eV, or −17 for Ti 3d and Mo 4d. A shell may have gaps between its marks, so its centre is a mean and needn't be a level. Weight in a distant band can pull a mark far out, and the centre too.", "Densities of states are of both spins, and are converged to about 5%, except beside narrow peaks and in dips. Those at the Fermi level are averaged over about 0.1 eV, so beside a steep edge they take in its tail.", "The rest of the states lies in shells that aren't named, such as most elements' outer s, or in no orbital, as between the atoms. Most metals' empty p shells aren't projected on, so their neighbours' counts and shares take in part of that weight."], "structure": {"cell": {"a": 3.167, "c": 9.378}, "sites": [["Ti", "1a", 0, 0, 0], ["Ti", "2g", 0, 0, 0.3265], ["Mo", "2h", 0.5, 0.5, 0.1691], ["Pd", "1d", 0.5, 0.5, 0.5]], "relaxed_in": "r²SCAN", "starting_structure": "a calculated one from the Alexandria database"}, "values": {"filled_shells": {"Ti 3d": {"electrons_per_atom": 2.8, "centre_eV": -1.61, "lower_mark_eV": -3.8, "upper_mark_eV": -0.3}, "Mo 4d": {"electrons_per_atom": 5.5, "centre_eV": -1.73, "lower_mark_eV": -3.4, "upper_mark_eV": -0.4}, "Pd 4d": {"electrons_per_atom": 9.2, "centre_eV": -3.82, "lower_mark_eV": -4.7, "upper_mark_eV": -2.2}}, "states_at_the_fermi_level_per_eV_per_atom": 0.96, "mean_states_per_eV_per_atom_in_ranges_from_the_fermi_level": {"−1.5 to 0 eV": 1.22, "−0.3 to 0 eV": 1.18, "0 to 0.3 eV": 0.8, "0 to 1.5 eV": 0.81}, "shares_at_the_fermi_level_percent": {"Ti 3d": 44, "Mo 4d": 37, "Pd 4d": 3, "the rest": 15}, "states_at_the_fermi_level_per_eV_per_atom_of_its_element": {"Ti 3d": 0.85, "Mo 4d": 1.07, "Pd 4d": 0.19}}, "ground_state": {"method": "r²SCAN", "program": "our DFT code", "energy_above_hull_meV_per_atom": 41, "magnetic_order": "none"}, "notes_on_the_results": {"notes": ["Within 1.5 eV of the Fermi level the density of states, per eV and atom and averaged over about 0.1 eV, is highest (1.44) at −0.65 eV. Within 1.5 eV of the Fermi level it is lowest (0.53) at the upper end of that range."]}, "run_times": {"this_property": ["Our DFT code, r²SCAN single point with density of states (6 atoms, 484 k-points, 3,087-point k-mesh for the density of states): 32 s on 4 vCPUs (AMD EPYC)."]}}